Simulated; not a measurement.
{"formula": "BaTiPdAs2", "space_group": "I-4m2", "property": "band gap", "method": {"name": "HSE06, without phonons or spin–orbit coupling, but for the values that name the coupling", "program": "dft", "known_error": "In our tests on nine compounds of Pd, Pt or Ir without moments, none an oxide, fluoride or chloride, HSE06 missed the measured gap by 0.3 eV on average, either way."}, "notes": ["HSE06's band edges were sought on its k-mesh, at points where the ground state's bands lie at or near their edges, and where its own levels pointed to a narrower gap. So a place that symmetry doesn't fix is usually taken from those bands, and is only rough.", "The change that spin–orbit coupling makes to the gap is from HSE06 made self-consistent with it.", "Coordinates of k are in the reciprocal axes of the conventional cell."], "values": {"band_gap_eV": 0.38, "gap_type": "indirect", "valence_top_at": "Γ", "conduction_bottom_at": "near k = (0, 0, 0.38)", "least_direct_gap_eV": 0.5, "least_direct_gap_at": "near k = (0, 0, 0.6)", "band_gap_with_spin_orbit_eV": 0.38, "least_direct_gap_with_spin_orbit_eV": 0.49}, "structure": {"cell": {"a": 4.142, "c": 13.435}, "sites": [["Ba", "2a", 0, 0, 0], ["Ti", "2c", 0, 0.5, 0.25], ["Pd", "2d", 0, 0.5, 0.75], ["As", "4e", 0, 0, 0.3595]], "relaxed_in": "r²SCAN", "starting_structure": "a calculated one from the Alexandria database"}, "ground_state": {"method": "r²SCAN", "program": "dft", "energy_above_hull_meV_per_atom": 0, "band_gap_eV": 0.07, "magnetic_order": "none"}, "notes_on_the_results": {"notes": ["At their nearest, the two edges' k-points lie 0.18 Å⁻¹ apart."]}, "run_times": {"this_property": ["HSE06 single point with band energies, 2 runs (5 atoms, 147 k-points): 30 s (bands at 5 k-points) and 35 s (bands at 8 k-points) on 16 vCPUs (AMD EPYC).", "r²SCAN+SOC single point with band energies (5 atoms, 243 k-points, with a search for the band edges over many further k-points): 11 s on 16 vCPUs (AMD EPYC).", "HSE06+SOC single point with band energies, 2 runs (5 atoms, 147 k-points): 4.4 min (bands at 3 k-points) and 5.1 min (bands at 5 k-points) on 16 vCPUs (AMD EPYC).", "Together these used 2.9 vCPU-hours."]}}